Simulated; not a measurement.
{"material": "amorphous SiO₂/largely crystalline HfO₂ with an oxide layer of 75% Ti and 25% Eu", "family": "dipole layers between amorphous silica and largely crystalline hafnia", "design": {"dopant": "Eu", "codopant": "Ti", "share": 75}, "added_cations_1e14_per_cm2": {"Eu": 1.81, "Ti": 5.44}, "method": "Learned potentials made this structure. NEP89 quenched the two films, and PET-MAD relaxed them, and then, with every mass set to 25 u, melted the middle of the stack at 5000 K, held it at 3200 K for 4.5 ps, cooled it to 1400 K in 9 ps and then to 100 K, and relaxed it. r²SCAN in VASP at 420 eV (PAW, Γ point, dipole correction) then relaxed it for up to 12 steps, towards 0.12 eV/Å. Atoms tagged 0 stayed where the potentials put them, and those tagged 2 moved as one body. A threshold shift is the vacuum step of a blank, which is the same stack with a layer of HfO₂, less this stack's. The learned potential is poor for open 4f shells, so it melted Y in place of Eu, and only the DFT relaxation tells the two apart. There Eu is trivalent, with its 4f electrons held in the core, so their levels are left out of the gap. Our DFT code has no PAW file of Eu, Gd or Yb with 4f in the core, so VASP calculated these cells. The undoped ones are our DFT code's.", "check_against_measurements": "This method missed its check: for six elements, differences between mean shifts were 0.32 V off, where 0.25 was allowed and predicting no change gives 0.44. That supports a large change's direction, and not its size. The other quantities are unchecked. No measured shift was compared for Eu. Measured with Ti alone, in other stacks: about +0.25 V for 1 nm of its oxide (Maeng et al., Applied Physics Letters 96, 082905, 2010).", "limits": "There is no silicon channel, gate metal or fixed charge, and the layer was put at the interface by hand. The potentials have no explicit long-range electrostatics. PET-MAD's energies favour large dipoles more than r²SCAN's do, so it probably exaggerates differences between layers. The slab's free faces can set its gap. The melt's height is fixed by an assumed volume for each oxide, which the added thickness mostly repeats.", "note": "This is one small glass. Its step scatters from glass to glass by 0.6 to 1.2 V, depending on the layer, so only the mean of many is a prediction. A state's shares are of its weight inside VASP's PAW spheres, and another division would give other shares.", "zero_of_the_shifts": "The blank only adds HfO₂ to HfO₂, which should shift nothing, yet its vacuum step lies 0.26 ± 0.05 V from that of the stack with no layer, for an unknown cause. So the zero of these shifts is unsure by about that much, and those from the blank were mostly more negative than the measured ones. This layer's mean shift is negative from the blank and positive from the stack with no layer, so the calculation doesn't show which way it moves a threshold.", "threshold_shift_of_all_cells_V": {"mean": -0.197, "standard_error": 0.057, "cells": 125, "mean_from_the_stack_with_no_layer": 0.061}, "r2SCAN": {"vacuum_step_hafnia_less_silica_eV": -1.935, "slab_gap_eV": 2.658, "highest_filled_state_shares": {"O": 0.92, "Si": 0.01, "Hf": 0.0, "Ti": 0.0, "Eu": 0.07}, "lowest_empty_state_shares": {"O": 0.08, "Si": 0.0, "Hf": 0.02, "Ti": 0.9, "Eu": 0.0}, "threshold_shift_V": 0.26, "largest_force_left_eV_per_angstrom": 0.219, "dopants": {"Eu": {"effective_coordination_number": 6.76, "oxygen_bond_angstrom": 2.354, "share_of_its_oxygens_on_Si": 0.4, "share_of_its_oxygens_on_Hf": 0.67}, "Ti": {"effective_coordination_number": 4.81, "oxygen_bond_angstrom": 1.915, "share_of_its_oxygens_on_Si": 0.21, "share_of_its_oxygens_on_Hf": 0.71}}, "Si_O_Si_bridges": 44, "oxygens_on_one_Si": 9, "O_O_bonds": 0}, "structure_from_the_learned_potentials": {"cell_angstrom": [10.5, 10.5, 29.0], "elements": "O O O Si O O O Si Si Si O O O O Si O O O O O O O O O O Si Si O O O Si Si O Si O O Si O O O Si Si Si O Si O O Si O O O O O O O O Si O Si O O Si Si O Si O Si Si O Si O O O Hf O O Hf O O Hf O O O Hf O O Hf Hf Hf O O Hf Hf O O O Hf Hf O O O O O O O Hf O Hf Hf Hf O O O O O O O Hf O O Hf O O Hf O Hf O O O Hf Hf O Hf O O O O O O O O Hf Hf O Ti O O Ti O Ti O O O O O Ti Ti O O O O O Eu O O Ti Eu", "tags": "10011101101011011000001010011010111000100000101001110010001011000011011122122111111212222111221121222212211112121222111122112111111121211222212111111111111111111111111", "positions_angstrom": [[7.177, 10.24, 12.108], [8.244, 7.063, 5.247], [1.873, 1.411, 7.066], [4.24, 6.084, 10.747], [9.967, 7.393, 13.845], [2.72, 6.272, 10.134], [1.326, 9.439, 7.335], [6.938, 7.432, 10.151], [9.53, 2.448, 9.676], [7.905, 9.722, 8.542], [7.488, 2.305, 12.808], [9.821, 8.393, 6.525], [7.534, 7.561, 11.679], [3.979, 6.266, 12.376], [4.308, 3.884, 6.455], [1.499, 0.207, 11.951], [4.637, 4.493, 10.55], [9.495, 9.501, 8.872], [7.973, 9.884, 5.331], [5.726, 4.216, 5.732], [7.394, 2.097, 5.599], [3.8, 10.243, 7.56], [9.528, 0.701, 12.55], [7.485, 3.846, 7.648], [7.609, 6.168, 9.364], [7.238, 3.66, 6.035], [0.405, 1.994, 6.815], [0.21, 2.151, 10.707], [0.811, 2.596, 13.123], [1.698, 5.361, 7.802], [3.839, 7.803, 13.203], [2.68, 9.256, 8.183], [2.402, 3.553, 10.246], [1.978, 9.278, 11.348], [8.279, 1.536, 10.341], [7.784, 0.582, 7.661], [1.443, 4.853, 6.271], [3.001, 4.612, 5.761], [3.244, 0.443, 14.324], [8.394, 4.509, 5.257], [8.338, 4.94, 8.506], [3.43, 1.327, 7.456], [1.965, 6.646, 8.741], [0.536, 7.417, 8.798], [6.991, 8.737, 12.695], [4.382, 4.26, 8.059], [9.11, 4.027, 9.605], [0.031, 8.687, 7.928], [7.431, 8.528, 7.504], [2.271, 9.523, 9.756], [4.517, 4.739, 16.758], [7.613, 8.491, 14.192], [0.649, 3.451, 6.178], [0.347, 5.81, 5.468], [7.053, 9.049, 9.751], [4.195, 2.248, 6.368], [9.213, 5.822, 5.783], [9.158, 5.789, 7.41], [7.602, 3.137, 14.217], [9.852, 1.128, 5.935], [4.188, 7.954, 14.884], [0.424, 1.382, 12.106], [8.248, 0.815, 6.107], [3.086, 7.684, 8.122], [8.273, 8.459, 6.088], [10.147, 2.132, 8.211], [0.821, 7.088, 13.05], [3.756, 3.507, 9.42], [3.798, 1.894, 8.928], [8.076, 1.07, 11.935], [3.361, 8.869, 12.05], [5.341, 7.102, 10.192], [9.355, 1.115, 21.477], [5.431, 9.952, 22.178], [4.29, 2.599, 12.979], [4.157, 2.809, 23.376], [5.63, 6.272, 21.866], [6.454, 8.658, 17.152], [9.681, 7.969, 20.952], [2.46, 4.245, 19.825], [6.283, 2.796, 15.088], [4.785, 1.094, 18.794], [9.937, 0.503, 16.901], [3.051, 7.835, 23.122], [8.073, 4.678, 13.837], [1.263, 4.485, 21.683], [5.524, 2.739, 21.836], [7.984, 1.072, 23.014], [0.593, 6.482, 21.665], [9.647, 8.058, 17.769], [3.479, 3.096, 18.588], [7.805, 1.089, 19.462], [2.81, 4.488, 22.985], [3.612, 9.79, 23.571], [9.104, 3.868, 21.187], [7.429, 6.953, 20.881], [0.192, 2.683, 21.942], [0.215, 6.265, 17.602], [6.23, 8.221, 22.667], [7.079, 6.06, 23.363], [4.017, 4.392, 21.34], [6.545, 4.458, 21.459], [1.671, 9.278, 16.104], [8.945, 9.594, 22.976], [1.356, 8.43, 22.213], [8.371, 6.477, 14.679], [6.966, 0.813, 17.735], [3.433, 7.543, 19.347], [8.028, 4.514, 19.332], [8.206, 7.694, 22.537], [1.648, 7.772, 18.102], [9.353, 2.742, 23.495], [1.384, 9.956, 19.841], [1.68, 2.818, 23.548], [1.781, 6.244, 23.427], [1.335, 0.826, 22.007], [4.992, 6.298, 19.568], [8.239, 8.126, 19.293], [2.22, 7.472, 13.86], [1.61, 4.812, 18.152], [10.442, 9.922, 21.414], [4.084, 7.862, 21.464], [9.374, 10.064, 19.47], [2.879, 0.961, 19.453], [6.368, 0.129, 23.753], [2.724, 3.997, 16.578], [4.015, 7.293, 17.378], [4.011, 9.454, 19.364], [6.935, 4.365, 17.657], [5.834, 6.18, 17.392], [0.282, 4.045, 14.488], [9.81, 5.584, 19.263], [8.117, 4.386, 22.861], [1.797, 6.092, 16.108], [6.648, 1.011, 21.449], [2.12, 6.329, 20.335], [6.7, 2.785, 19.752], [6.878, 2.825, 23.344], [9.509, 6.118, 22.873], [4.034, 1.013, 21.5], [4.236, 6.1, 23.385], [0.542, 9.627, 17.996], [2.91, 1.209, 23.146], [1.578, 2.477, 20.231], [4.71, 1.636, 14.352], [6.622, 6.616, 15.613], [0.808, 5.427, 12.91], [5.906, 8.877, 15.288], [1.98, 0.754, 17.716], [5.511, 9.958, 18.228], [8.993, 2.674, 18.507], [7.521, 6.479, 18.49], [9.698, 5.546, 15.92], [0.678, 3.082, 16.33], [4.366, 9.926, 16.648], [2.899, 0.275, 16.05], [2.658, 7.649, 16.081], [0.928, 8.053, 11.703], [6.788, 9.562, 19.763], [3.786, 2.157, 16.042], [2.268, 4.081, 14.614], [5.47, 8.327, 13.034], [2.732, 3.985, 12.368], [5.883, 0.022, 14.658], [8.976, 2.712, 15.073], [9.645, 2.195, 16.804], [5.567, 2.722, 17.471]]}, "structure_after_r2SCAN": {"cell_angstrom": [10.5, 10.5, 29.0], "elements": "O O O Si O O O Si Si Si O O O O Si O O O O O O O O O O Si Si O O O Si Si O Si O O Si O O O Si Si Si O Si O O Si O O O O O O O O Si O Si O O Si Si O Si O Si Si O Si O O O Hf O O Hf O O Hf O O O Hf O O Hf Hf Hf O O Hf Hf O O O Hf Hf O O O O O O O Hf O Hf Hf Hf O O O O O O O Hf O O Hf O O Hf O Hf O O O Hf Hf O Hf O O O O O O O O Hf Hf O Ti O O Ti O Ti O O O O O Ti Ti O O O O O Eu O O Ti Eu", "tags": "10011101101011011000001010011010111000100000101001110010001011000011011122122111111212222111221121222212211112121222111122112111111121211222212111111111111111111111111", "positions_angstrom": [[7.274, 10.26, 12.072], [8.244, 7.063, 5.247], [1.873, 1.411, 7.066], [4.272, 6.096, 10.694], [10.01, 7.299, 13.754], [2.74, 6.28, 10.128], [1.326, 9.439, 7.335], [6.965, 7.439, 10.132], [9.568, 2.471, 9.674], [7.905, 9.722, 8.542], [7.571, 2.362, 12.68], [9.821, 8.393, 6.525], [7.599, 7.561, 11.647], [4.068, 6.31, 12.323], [4.308, 3.884, 6.455], [1.565, 0.302, 11.945], [4.634, 4.486, 10.53], [9.495, 9.501, 8.872], [7.973, 9.884, 5.331], [5.726, 4.216, 5.732], [7.394, 2.097, 5.599], [3.8, 10.243, 7.56], [9.602, 0.757, 12.57], [7.485, 3.846, 7.648], [7.621, 6.17, 9.352], [7.238, 3.66, 6.035], [0.405, 1.994, 6.815], [0.23, 2.237, 10.742], [0.893, 2.692, 13.149], [1.698, 5.361, 7.802], [3.934, 7.858, 13.083], [2.68, 9.256, 8.183], [2.375, 3.58, 10.152], [2.017, 9.374, 11.322], [8.355, 1.497, 10.292], [7.784, 0.582, 7.661], [1.443, 4.853, 6.271], [3.001, 4.612, 5.761], [3.41, 0.326, 14.155], [8.394, 4.509, 5.257], [8.338, 4.94, 8.506], [3.43, 1.327, 7.456], [1.965, 6.646, 8.741], [0.536, 7.417, 8.798], [7.08, 8.764, 12.653], [4.382, 4.26, 8.059], [9.117, 4.037, 9.602], [0.031, 8.687, 7.928], [7.431, 8.528, 7.504], [2.263, 9.588, 9.731], [4.62, 4.676, 16.623], [7.715, 8.508, 14.138], [0.649, 3.451, 6.178], [0.347, 5.81, 5.468], [7.046, 9.061, 9.746], [4.195, 2.248, 6.368], [9.213, 5.822, 5.783], [9.158, 5.789, 7.41], [7.663, 3.197, 14.078], [9.852, 1.128, 5.935], [4.231, 7.995, 14.753], [0.484, 1.48, 12.141], [8.248, 0.815, 6.107], [3.086, 7.684, 8.122], [8.273, 8.459, 6.088], [10.147, 2.132, 8.211], [0.875, 7.118, 12.942], [3.757, 3.5, 9.387], [3.798, 1.894, 8.928], [8.167, 1.083, 11.888], [3.422, 8.919, 11.952], [5.369, 7.104, 10.13], [9.31, 1.145, 21.208], [5.386, 9.981, 21.909], [4.456, 2.484, 12.802], [4.112, 2.839, 23.106], [5.586, 6.302, 21.596], [6.58, 8.516, 17.38], [9.656, 7.984, 20.702], [2.381, 4.272, 19.6], [6.396, 2.7, 14.961], [4.797, 1.089, 18.753], [10.013, 0.49, 16.583], [3.006, 7.864, 22.853], [7.845, 4.782, 13.718], [1.218, 4.515, 21.413], [5.48, 2.768, 21.566], [7.94, 1.102, 22.744], [0.548, 6.511, 21.396], [9.654, 8.015, 17.589], [3.408, 3.009, 18.428], [7.818, 1.06, 19.324], [2.766, 4.518, 22.716], [3.567, 9.819, 23.301], [9.063, 3.873, 20.939], [7.343, 7.074, 20.612], [0.147, 2.713, 21.673], [0.228, 6.256, 17.394], [6.185, 8.25, 22.398], [7.034, 6.089, 23.094], [3.972, 4.422, 21.071], [6.5, 4.487, 21.189], [1.756, 9.256, 15.889], [8.9, 9.623, 22.707], [1.311, 8.459, 21.943], [8.34, 6.496, 14.557], [6.976, 0.686, 17.629], [3.393, 7.505, 19.058], [8.197, 4.411, 19.022], [8.161, 7.723, 22.268], [1.643, 7.764, 17.839], [9.308, 2.772, 23.226], [1.255, 10.032, 19.553], [1.635, 2.848, 23.278], [1.736, 6.273, 23.157], [1.29, 0.856, 21.738], [5.023, 6.321, 19.303], [8.034, 8.178, 18.951], [2.283, 7.522, 13.736], [1.957, 5.058, 17.867], [10.397, 9.952, 21.145], [4.039, 7.892, 21.195], [9.256, 10.029, 19.186], [2.811, 0.993, 19.236], [6.323, 0.159, 23.484], [2.878, 3.847, 16.472], [4.002, 7.196, 17.115], [3.842, 9.44, 19.108], [7.065, 4.338, 17.344], [5.897, 6.104, 17.317], [0.492, 4.281, 14.468], [10.066, 5.322, 19.025], [8.072, 4.415, 22.592], [1.505, 6.107, 15.703], [6.603, 1.04, 21.18], [2.129, 6.355, 20.137], [6.789, 2.82, 19.48], [6.833, 2.854, 23.074], [9.464, 6.148, 22.604], [3.989, 1.042, 21.23], [4.191, 6.13, 23.115], [0.509, 9.609, 17.716], [2.865, 1.238, 22.877], [1.451, 2.508, 19.943], [4.877, 1.546, 14.193], [6.614, 6.783, 15.555], [0.96, 5.467, 12.786], [5.965, 8.819, 15.285], [2.04, 0.72, 17.458], [5.474, 9.95, 18.22], [9.051, 2.565, 18.272], [7.707, 6.317, 18.342], [9.58, 5.524, 15.814], [0.778, 3.2, 16.272], [4.565, 9.84, 16.512], [3.053, 0.181, 15.882], [2.624, 7.57, 15.826], [0.951, 8.151, 11.657], [6.644, 9.594, 19.791], [3.896, 2.049, 15.876], [2.475, 4.092, 14.539], [5.552, 8.363, 12.935], [2.87, 3.971, 12.286], [6.035, -0.054, 14.566], [9.088, 2.887, 14.894], [9.753, 2.214, 16.568], [5.703, 2.64, 17.298]]}, "run_times": ["melt and quench of 2 cells with the learned potential PET-MAD, 64 runs (167 atoms): 2,162 to 5,588 s each on 4 vCPUs (AMD EPYC, Intel Xeon).", "r²SCAN relaxation in VASP, 128 runs (167 atoms): 905 to 18,581 s each on 16 vCPUs (AMD EPYC, Intel Xeon).", "HSE06 single point in VASP, 4 runs (167 atoms): 1,545 to 2,309 s each on 16 vCPUs (AMD EPYC)."]}